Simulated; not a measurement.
{"formula": "MgZn2Al6", "space_group": "C2/m", "property": "electric field gradients and quadrupole couplings", "method": {"name": "r²SCAN", "program": "dft", "known_error": "In our tests on 74 crystals, 83 quadrupole couplings of various elements lay typically 10% from the measured ones, and within 25% four times in five, though small ones can be far off."}, "notes": ["The gradients are for atoms at rest. Vzz is the tensor's principal value of largest size. A coupling is the size of eQVzz/h, for the isotope's tabulated quadrupole moment Q (Stone, IAEA, INDC(NDS)-0833, 2021). A site's number counts its element's sites in the structure's order."], "caution": "Some of these results are doubtful; see the notes after them.", "structure": {"cell": {"a": 12.201, "b": 3.997, "c": 6.339, "beta": 108.76}, "sites": [["Mg", "2a", 0, 0, 0], ["Zn", "4i", 0.4453, 0, 0.6639], ["Al", "4i", 0.1102, 0, 0.6585], ["Al", "4i", 0.2251, 0, 0.3371], ["Al", "4i", 0.3293, 0, 0.9975]], "relaxed_in": "r²SCAN", "starting_structure": "a calculated one from the Alexandria database"}, "values": {"sites": {"Mg": {"Vzz_1e21_V_per_m2": -0.41, "asymmetry": 0.38, "isotope": "25Mg", "quadrupole_coupling_size_MHz": 1.96, "highest_NQR_line_MHz": 0.571}, "Zn": {"Vzz_1e21_V_per_m2": 0.52, "asymmetry": 0.01, "isotope": "67Zn", "quadrupole_coupling_size_MHz": 1.53, "highest_NQR_line_MHz": 0.46}, "Al1": {"Vzz_1e21_V_per_m2": -0.37, "asymmetry": 0.68, "Vzz_axis": "along a", "isotope": "27Al", "quadrupole_coupling_size_MHz": 1.33, "highest_NQR_line_MHz": 0.37}, "Al2": {"Vzz_1e21_V_per_m2": -0.39, "asymmetry": 0.56, "Vzz_axis": "at 46° to its shortest bond (to Al)", "isotope": "27Al", "quadrupole_coupling_size_MHz": 1.38, "highest_NQR_line_MHz": 0.392}, "Al3": {"Vzz_1e21_V_per_m2": -0.44, "asymmetry": 0.15, "Vzz_axis": "along b", "isotope": "27Al", "quadrupole_coupling_size_MHz": 1.55, "highest_NQR_line_MHz": 0.463}}}, "ground_state": {"method": "r²SCAN", "program": "dft", "energy_above_hull_meV_per_atom": 87, "magnetic_order": "none"}, "notes_on_the_results": {"notes": ["At Al1, a coarser mesh of k-points changes the gradient by 9%.", "At Al2, a coarser mesh of k-points changes the gradient by 12%.", "By Löwdin's projections, Al1's p orbital along the axis of Vzz holds 0.84 electrons, and the two across it 0.83 each on average; Al2's p orbital along the axis of Vzz holds 0.77 electrons, and the two across it 0.80 each on average; Al3's p orbital along the axis of Vzz holds 0.76 electrons, and the two across it 0.81 each on average. These counts move charge from anions to cations, so they compare only between sites with like neighbours, and to about 0.03 electron. In our tests an imbalance of under 0.2 electron followed the gradient poorly.", "At Mg and Zn, a coarser mesh of k-points may change the gradient by up to a quarter, or by 0.04 × 10²¹ V/m² where it is small."]}, "run_times": {"this_property": ["r²SCAN single point with electric field gradients, 2 runs (9 atoms): 11 s (1,440 k-points) and 21 s (3,087 k-points) on 16 vCPUs (AMD EPYC).", "r²SCAN single point (9 atoms, 640 k-points): 9 s on 16 vCPUs (AMD EPYC).", "Together these used 11 vCPU-minutes."]}}